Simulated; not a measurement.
{"fragment": "HCHO", "formula": "CH2O", "face": "Cu(111)", "about": "Part of a network of reactions for the thermal atomic layer deposition of Cu on itself. The slab was cut from the crystal at rev-vdW-DF2's lattice (a = 3.608 Å), and is 6.2 Å thick, with its lowest 50% of atoms held. In rev-vdW-DF2's tests of this slab with Cl, CO and an adatom, a finer k-mesh than the energies' moved an energy of adsorption by up to 0.02 eV (1.4%), a wider cell (where the site was the same) by 0.03 eV (2.2%), and more held layers by 0.04 eV (3.0%), where the percentages are of those energies' mean size.", "method": "Plane-wave PAW DFT. rev-vdW-DF2 made the structures and vibrations, from starts that learned potentials proposed, and r²SCAN+rVV10, optB88-vdW and RPBE are single points on those structures. optB88-vdW is close kin to rev-vdW-DF2, so their agreement shows little, and RPBE has no dispersion, so it binds large fragments too weakly. A star marks what is adsorbed. Each fragment is alone in its cell on a clean face, where a film that grows is crowded and rough. Energies are electronic, with no zero-point energy unless they say so. The slab is Cu64, with its lowest 32 atoms held, in a cell of 0.90 nm² by 22.5 Å, with a dipole correction. Its k-mesh is 2×2 shifted for structures and 4×4 shifted for energies, which are extrapolated from a Gaussian smearing of 0.2 eV. Each energy had a search for lower electronic states. rev-vdW-DF2's also tested for a magnet, and the other methods have spin only where it found one. Free molecules and solids were relaxed in rev-vdW-DF2 too, in cells and meshes of their own, and each method has one cutoff for them and the slab. Atoms count as bonded within 1.22 times the sum of their covalent radii plus 0.1 Å, and hollows of different stacking aren't told apart. Wavenumbers are with the slab held still, so by the reduced mass the stretch of a bond to one of its atoms is too low, by up to about half where that atom is much the lighter.", "search": "The learned potential PET-MAD relaxed 40 starts, which were made by docking it at random sites. It then tried 16 changes to the lowest. Another learned potential relaxed 96 more starts. DFT relaxed 5 of the proposed structures.", "known_errors": ["Against 9 binding energies of H, O and small molecules on Ru, Rh and Ir, derived from measurements, the mean absolute error was 0.33 eV (29% of the mean size) in rev-vdW-DF2, 0.49 (43%) in r²SCAN+rVV10, 0.33 (29%) in optB88-vdW and 0.29 (25%) in RPBE. In rev-vdW-DF2, all of them were too strong. RPBE's error is mostly that of NH₃ and two alkanes, which it binds too weakly or not at all. In rev-vdW-DF2, 7 differences between them of over 0.2 eV (0.61 on average) were 25% off, and 100% had the right sign. So rev-vdW-DF2 missed our pass mark (0.2 eV and 25%, with differences under 50% off and 85% right in sign). Trends between faces are barely tested. No measured case had a halogen, a precursor or a large ligand, or was on Mo or a compound.", "A random 75 early fragments were searched again, about three times as hard and from another seed. In rev-vdW-DF2 that found a state over 0.1 eV lower (3% of a mean formation energy) in 6 of them, by at most 0.8 eV. The larger ones among them had had about 50 to 65 starts on PET-MAD, where later ones have 112."], "adsorption_energy_eV": {"reaction": "HCHO(g) → HCHO*", "rev-vdW-DF2": -0.29, "r²SCAN+rVV10": -0.6, "optB88-vdW": -0.3, "RPBE": 0.42, "range": "1.02 eV, 253% of their mean size (0.31 eV without RPBE)", "signs": "differ, but only by RPBE's"}, "formation_energy_eV": {"reaction": "CH4(g) + H2O(g) → HCHO* + 2 H2(g)", "rev-vdW-DF2": 2.04, "r²SCAN+rVV10": 2.01, "optB88-vdW": 1.97, "RPBE": 2.79, "range": "0.82 eV, 37% of their mean size (0.07 eV without RPBE)", "signs": "agree"}, "desorption": {"about": "Whole, by detailed balance with an ideal gas, assuming that every collision sticks with no barrier, on 15 sites a nm². It may react sooner. The adsorbate's atoms vibrate harmonically on a rigid slab, with imaginary modes and those under 50 cm⁻¹ raised to that, which understates the entropy of what is loosely bound.", "°C": [200, 300, 400], "rev-vdW-DF2_zero_point_change_on_adsorbing_eV": 0.05, "free_energy_of_adsorption_at_10_Pa_eV": {"r²SCAN+rVV10": [0.62, 0.86, 1.1]}, "log10_rate_constant_per_s": {"r²SCAN+rVV10": [10.8, 11.7, 12.4]}, "unbound_at_this_structure_or_too_weakly_bound_for_a_rate_in": ["rev-vdW-DF2", "optB88-vdW", "RPBE"]}, "in_rev-vdW-DF2": {"bonded": "C to 1 Cu; O to 2 Cu", "bonds_to_the_slab_Å": {"C1–Cu(s)": [2.08], "O4–Cu(s)": [2.08, 2.1]}, "own_bonds_Å": {"C1–H2": 1.1, "C1–H3": 1.1, "C1–O4": 1.33}, "bader_charge_e": -0.46, "bader_charges_e": {"C1": 0.5, "H2": 0.05, "H3": 0.05, "O4": -1.05}, "work_function_eV": {"clean": 5.02, "with_it": 4.74}, "d_band_centre_of_the_bonded_atoms_when_clean_eV": -2.44, "largest_move_of_a_slab_atom_Å": 0.1, "wavenumbers_cm-1": "108 115 208 223 341 562 820 1146 1155 1443 2931 3021", "poses_and_their_eV_above_it_on_the_structures_mesh": [["C to 1 Cu; O to 2 Cu", 0.0], ["O to 1 Cu", 0.02]], "structure_Å": "C1 0.00 0.00 2.02; H2 -0.93 -0.39 2.46; H3 0.94 -0.38 2.45; O4 -0.01 1.28 1.64; Cu(s) -0.01 -0.66 0.04; Cu(s) -1.33 1.68 0.06; Cu(s) 1.29 1.70 0.06"}, "run_times": ["a search for a fragment's poses with the learned potential PET-MAD (68 atoms): 155 s on 16 vCPUs (AMD EPYC).", "relaxations with a learned potential, and not DFT (68 atoms): 14 s on one shared H100.", "rev-vdW-DF2 relaxation of a slab, 6 runs (64 to 68 atoms): 33 to 170 s each on 16 vCPUs (AMD EPYC).", "rev-vdW-DF2 single point on a slab, with a search for lower electronic states, 4 runs (64 to 68 atoms): 61 to 419 s each on 16 vCPUs (AMD EPYC, Intel Xeon).", "r²SCAN+rVV10 single point on a slab, with a search for lower electronic states, 2 runs (64 to 68 atoms): 156 to 181 s each on 16 vCPUs (AMD EPYC).", "optB88-vdW single point on a slab, with a search for lower electronic states, 2 runs (64 to 68 atoms): 51 to 87 s each on 16 vCPUs (AMD EPYC, Intel Xeon).", "RPBE single point on a slab, with a search for lower electronic states, 2 runs (64 to 68 atoms): 42 to 52 s each on 16 vCPUs (AMD EPYC).", "rev-vdW-DF2 force constants of an adsorbate by finite differences in the DFT code (68 atoms): 715 s on 16 vCPUs (Intel Xeon)."]}